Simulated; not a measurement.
{"formula": "Cs2Cu2CrS4", "space_group": "P4_2/mcm", "property": "magnetocrystalline anisotropy and orbital moments", "method": {"name": "r²SCAN with spin–orbit coupling, in the projected form, by second variation", "program": "dft", "known_error": "Our tests hardly cover such a crystal, and so don't give its error. r²SCAN has no unique form for spins that can tilt. On 60 random magnets with small cells, in the DFT code but with older PAW data and coarser k-meshes, the spin–orbit part in its multicollinear form, which we trust less, differed from the projected form's by a median of 21%, and had the other sign for 6. In the projected form, second variation came within 10% of self-consistent runs for 56 of the 58 of those that had both."}, "notes": ["These values belong to the calculated collinear order, which may well not be the real one, and another order would have others.", "The anisotropy is for 0 K, and includes the dipolar energy. We haven't tested the orbital moments against measurements.", "The remaining notes are on the crystal's structure and ground state.", "r²SCAN can choose the wrong magnetic order, or give one to a crystal that really has none."], "caution": "Some of these results are doubtful; see the notes after them.", "values": {"anisotropy_constant_MJ_per_m3": 0.11, "anisotropy_energy_meV_per_magnetic_atom": 0.15, "easy_axis": "c", "direction_is_clear_of_the_known_error": null, "spin_magnetisation_T": 0.11, "orbital_moments_μB": {"spins along c": {"Cu": 0.005, "Cr": -0.033}, "spins along a": {"Cu": 0.003, "Cr": -0.022}}}, "structure": {"cell": {"a": 5.69, "c": 13.614}, "sites": [["Cs", "4i", 0.2623, 0.2623, 0], ["Cu", "4e", 0, 0.5, 0.25], ["Cr", "2b", 0, 0, 0.25], ["S", "8o", 0.2309, 0.2309, 0.3376]], "relaxed_in": "r²SCAN", "starting_structure": "a guess, made by putting other elements into another crystal's structure, and relaxing or resizing it with learned potentials"}, "ground_state": {"method": "r²SCAN", "program": "dft", "energy_above_hull_meV_per_atom": 0, "magnetic_order": "ferromagnetic", "kind_of_order_is_decided_in_this_method": false}, "notes_on_the_results": {"notes": ["These values may be far off, even in sign, since it is an insulator whose Cr has 2 of one spin's d orbitals, and none of the other's, over 80% full.", "Spin–orbit coupling is added to the collinear state by second variation. In r²SCAN the spin moments within atomic spheres are Cr 1.90 μB. Without spin–orbit coupling, and on a rough k-mesh, the gap is about 0.4 eV.", "The easy axis comes out as c. Spins at right angles to it, along a, cost 0.148 meV per magnetic atom more, so K = 0.107 MJ/m³. In our tests on insulators semilocal functionals have missed by as much as this K, so which direction is easiest is in some doubt.", "In meV per magnetic atom, the energy along a less that along c is made of +0.149 from spin–orbit coupling in second variation and −0.001 from the dipolar fields between the atoms (without a sample's shape). Half the change in each element's spin–orbit energy is Cs −0.003, Cu +0.076, Cr +0.075, S +0.000. That splits what two elements cause together equally between them, and would add up to the first part if second order were exact.", "Orbital moments are means over a site's atoms, projected on orthogonalised (Löwdin) atomic orbitals, in second variation, and positive where parallel to the atom's spin.", "The anisotropy field 2|K|/M would be 2.55 T and the hardness 3.47, but no field, magnetic hardness or energy product is given as a value where μ₀M is under 0.2 T.", "The dipolar part is summed over the spin density of the run without spin–orbit coupling. It leaves out each atom's field on itself, taking an atom to be all the points that lie nearest to it. With touching spheres as the atoms, it would be +0.000 meV per magnetic atom, in place of −0.001.", "In its projected form, r²SCAN sees the spin density only along the direction that is being tested, so a tilt of the spins away from that direction has no exchange field.", "The finest k-mesh has 288 points, with a smearing of 0.05 eV. The directions are compared by their free energies at that smearing. The PAW data and the cutoff, of 528 eV, are the defaults of the DFT code.", "The remaining notes are on the crystal's structure and ground state.", "The magnetic order is undecided, since the lowest states are too close to rank with confidence.", "The gap depends on the order: in r²SCAN and on the same k-points, another state, with opposed spins and no net moment, has a gap that is 0.15 eV wider.", "Without a U, the gap in r²SCAN of a compound with moments on an open d shell can be several times too narrow."]}, "run_times": {"this_property": ["r²SCAN single point (18 atoms, 36 k-points, spin-polarised): 35 s on 4 vCPUs (Intel Xeon).", "NumPy and SciPy, dipolar sum over the spin density: 26 s on 4 vCPUs (Intel Xeon).", "r²SCAN single point with force-theorem magnetic anisotropy, continued from the converged state, 2 runs (18 atoms, 36 k-points, spin-polarised): 2.6 min and 5.3 min (288-point k-mesh for the non-self-consistent bands) on 4 vCPUs (Intel Xeon).", "Together these used 36 vCPU-minutes."]}}